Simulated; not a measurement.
{"formula": "Fe4OF7", "space_group": "Cm", "property": "magnetic ordering temperature, exchange couplings and magnons", "method": {"name": "r²SCAN+U (U = 2.5 eV on Fe) fit to collinear orders' energies, with a classical Monte Carlo", "program": "The DFT code and UppASD 6.0.2", "known_error": "On oxides and fluorides with a U it was mostly too low, and came within a quarter of the measured ordering temperature for 7 of 9 in our first test but only 1 of 11 in a second, where it gave 0.1 to 2 times the measured one, and it was far too high for a ferromagnetic iodide."}, "notes": ["The couplings are from the energies of collinear orders, with the relaxed crystal held. 36 runs were made, in cells of up to 48 atoms. The k-meshes have 24 to 48 points.", "The Curie–Weiss temperature is much rougher than an ordering temperature, and can have the wrong sign where couplings compete.", "A coupling's neighbours are the number of such pairs that an atom of its first site has, on average.", "With a U the couplings and magnons may still be too strong. Classical spins order too low, which can hide that in the temperature.", "An element's sites are numbered as they come in the structure.", "The remaining notes are on the crystal's structure and ground state.", "In our tests on five chlorides and bromides, the gap in r²SCAN with a U was up to 1.5 eV too narrow. We have tested no fluoride, whose gap may be several eV too narrow.", "r²SCAN+U can choose the wrong magnetic order, or give one to a crystal that really has none."], "structure": {"cell": {"a": 9.497, "b": 6.361, "c": 10.515, "beta": 114.6}, "sites": [["Fe", "2a", 0, 0, 0], ["Fe", "2a", 0.2376, 0, 0.5123], ["Fe", "2a", 0.4843, 0, 0.0168], ["Fe", "2a", 0.7475, 0, 0.4999], ["Fe", "4b", 0.1122, 0.2429, 0.7695], ["Fe", "4b", 0.3621, 0.2621, 0.2681], ["O", "2a", 0.0723, 0, 0.8645], ["O", "2a", 0.8169, 0, 0.3616], ["F", "2a", 0.1704, 0, 0.6627], ["F", "2a", 0.3087, 0, 0.3628], ["F", "2a", 0.4109, 0, 0.1703], ["F", "2a", 0.5533, 0, 0.8633], ["F", "2a", 0.6591, 0, 0.6654], ["F", "2a", 0.9252, 0, 0.1574], ["F", "4b", 0.095, 0.2694, 0.4203], ["F", "4b", 0.1333, 0.24, 0.1085], ["F", "4b", 0.3461, 0.2678, 0.9208], ["F", "4b", 0.3805, 0.2655, 0.6093]], "relaxed_in": "r²SCAN+U (U = 2.5 eV on Fe)", "starting_structure": "a calculated one from the Alexandria database"}, "values": {"curie_temperature_K": null, "mean_field_temperature_K": null, "curie_weiss_temperature_K": -379, "model_keeps_the_order": true, "magnon_bandwidth_meV": 52, "mean_spins_with_what_they_induce_μB": {"Fe1": 5.0, "Fe2": 4.0, "Fe3": 4.0, "Fe4": 5.0, "Fe5": 4.0, "Fe6": 4.0}, "chief_couplings": [{"pair": "Fe6–Fe6", "distance_Å": 3.03, "neighbours": 1, "spins": "parallel", "J_meV": -12.5}, {"pair": "Fe5–Fe5", "distance_Å": 3.09, "neighbours": 1, "spins": "parallel", "J_meV": -5.7}, {"pair": "Fe1–Fe5", "distance_Å": 3.4, "neighbours": 2, "spins": "opposed", "J_meV": -59.2}, {"pair": "Fe1–Fe5", "distance_Å": 3.83, "neighbours": 2, "spins": "opposed", "J_meV": -7.2}, {"pair": "Fe4–Fe6", "distance_Å": 3.41, "neighbours": 2, "spins": "opposed", "J_meV": -62.9}, {"pair": "Fe4–Fe6", "distance_Å": 3.83, "neighbours": 2, "spins": "opposed", "J_meV": -7.7}, {"pair": "Fe2–Fe6", "distance_Å": 3.65, "neighbours": 2, "spins": "opposed", "J_meV": -2.8}, {"pair": "Fe2–Fe6", "distance_Å": 3.74, "neighbours": 2, "spins": "opposed", "J_meV": -1.5}, {"pair": "Fe3–Fe5", "distance_Å": 3.68, "neighbours": 2, "spins": "opposed", "J_meV": -3.5}, {"pair": "Fe3–Fe5", "distance_Å": 3.74, "neighbours": 2, "spins": "opposed", "J_meV": -1.4}, {"pair": "Fe3–Fe6", "distance_Å": 3.7, "neighbours": 2, "spins": "opposed", "J_meV": -3.2}, {"pair": "Fe2–Fe5", "distance_Å": 3.71, "neighbours": 2, "spins": "opposed", "J_meV": -4.4}, {"pair": "Fe2–Fe5", "distance_Å": 3.83, "neighbours": 2, "spins": "opposed", "J_meV": -1.5}, {"pair": "Fe4–Fe5", "distance_Å": 3.77, "neighbours": 2, "spins": "opposed", "J_meV": -5.8}, {"pair": "Fe4–Fe5", "distance_Å": 3.92, "neighbours": 2, "spins": "opposed", "J_meV": -2.8}, {"pair": "Fe1–Fe6", "distance_Å": 3.81, "neighbours": 2, "spins": "opposed", "J_meV": -7.2}, {"pair": "Fe1–Fe6", "distance_Å": 3.88, "neighbours": 2, "spins": "opposed", "J_meV": -4.3}]}, "ground_state": {"method": "r²SCAN+U", "program": "dft", "energy_above_hull_meV_per_atom": 32, "magnetic_order": "ferrimagnetic"}, "notes_on_the_results": {"notes": ["They are fitted to E = −Σ J e·e over pairs of unit vectors, so a positive J favours parallel spins. There are 22 couplings, out to 3.9 Å, which take in those of longer bonds. Of the couplings, 5 are too small to tell from none, and taken as none. The fit misses the energies by 0.60 meV per spin, where those energies span 88 meV per spin.", "All of one atom's couplings add up to: Fe1 +156, Fe2 +20.4, Fe3 +16.4, Fe4 +158, Fe5 +80.0, Fe6 +77.2 meV. In such a sum each counts as positive where it favours this order. In the model, parallel spins lie 88 meV per spin above this order, with the structure held.", "In the model this order is stable against every small turn, so no spiral, canting or other order lies lower.", "In a classical Monte Carlo (UppASD) it orders at 169 K, against 415 K in mean field. In a ferrimagnet the Curie–Weiss temperature describes only the susceptibility far above the transition, and says little about the transition itself. But the spins that order there have next to no net moment, which lies on others that would order lower, so that is no Curie temperature.", "The magnons are from linear spin-wave theory without anisotropy, and the long waves' energy doesn't go as the square of their wavevector, so no stiffness is given for them.", "With the same couplings, quantum spins that all had one S would have mean-field and Curie–Weiss temperatures (S + 1)/S times as large as these classical ones. But the model's moments differ in size, and if the real spins do too, no such factor holds."]}, "run_times": {"this_property": ["r²SCAN+U single point, 36 runs (spin-polarised): from 15 s (24 atoms, 48 k-points) to 1.7 min (48 atoms, 24 k-points) on 16 vCPUs, summing to 22 min.", "UppASD, classical Heisenberg Monte Carlo temperature scan with the model's ground state and spin waves (8 spins and 32 couplings per cell, supercells of some thousands of spins): 17 s on 16 vCPUs (AMD EPYC).", "Together these used 6.1 vCPU-hours."]}}